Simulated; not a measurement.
{"formula": "Y3RuIn", "space_group": "Fmmm", "property": "optical response and colour of a metal", "method": {"name": "r²SCAN", "program": "dft", "known_error": "In our tests on 21 metals, its reflectance near 633 nm missed the measured one by 4 percentage points in the median, but by 19 to 28 in copper, TiN and AuAl₂, and in an earlier test by 38 in VN."}, "notes": ["The spectrum is that of independent particles, without local fields or spin–orbit coupling. The free electrons' damping isn't calculated, but taken as 0.1 eV. The transitions between bands are smeared by 0.1 eV, and their lifetimes, which would smooth peaks and dips, are left out.", "A reflectance is a flat surface's at normal incidence, and the colour is that of its mirror reflection in daylight. They and ε are means over polarisations. The film is free-standing and has that mean ε, and the sunlight is AM1.5G. The sphere is far smaller than the wavelength, and a value for a range is a mean over photon energy.", "The lowest plasmon is taken as the first energy at which ε₁ rises through zero with an ε₂ under 2, or under 5 if that zero is sharp. The strongest peak of energy loss can lie far higher. Over 8 eV ε₁ often grazes zero, so the plasmon can be many eV wide, and another zero could have counted. Its energy hasn't been tested against measurement."], "structure": {"cell": {"a": 6.595, "b": 9.606, "c": 16.129}, "sites": [["Y", "8i", 0, 0, 0.2001], ["Y", "16m", 0, 0.192, 0.389], ["Ru", "8f", 0.25, 0.25, 0.25], ["In", "8g", 0.2072, 0, 0]], "relaxed_in": "r²SCAN", "starting_structure": "a calculated one from the Alexandria database"}, "values": {"unscreened_plasma_energy_of_free_electrons_eV": 2.54, "least_unscreened_plasma_energy_over_polarisations_eV": 2.41, "polarisation_of_plasmon_and_onset": "none, as they are those of the mean ε", "lowest_plasmon_eV": 12.33, "interband_onset_eV": null, "reflectance_percent": {"450 nm": 51, "550 nm": 52, "633 nm": 53, "650 nm": 54}, "permittivity_at_633_nm": {"ε1": -0.94, "ε2": 19}, "interband_ε2": {"0.5 eV": 68, "0.75 eV": 48, "1 eV": 36, "1.25 eV": 26, "1.5 eV": 23, "2 eV": 18, "3 eV": 14, "5 eV": 7.5}, "plasmonic_quality_−ε1/ε2_at_633_nm": 0.05, "colour_CIELAB": {"L*": 77, "a*": 0, "b*": 2, "C*": 2}, "sunlight_absorbed_by_an_opaque_piece_percent": 43, "daylight_through_a_10_nm_film_percent": 26, "width_of_hyperbolic_range_eV": 0.0, "absorption_of_a_small_sphere_in_water_um2_per_um3": {"400 to 700 nm": 16, "700 to 1350 nm": 5.6}, "mean_interband_ε2_from_800_to_2500_nm": 38}, "ground_state": {"method": "r²SCAN", "program": "dft", "energy_above_hull_meV_per_atom": 26, "magnetic_order": "none"}, "notes_on_the_results": {"notes": ["The free electrons' plasma energy is 2.54 eV (2.6 along a, 2.4 along b and 2.6 along c). The mean ε₁ first rises through zero at 1.43 eV, but with an ε₂ of 24 that is too damped to count as a plasmon. The lowest zero that is sharp, or has little loss, is the plasmon at 12.33 eV.", "The mean ε₂ of the transitions between bands is already over 1 at 0.3 eV, the lowest energy that is looked at, so no onset is given. A clear window, in which it stays under 1 just above the plasmon, is looked for only where the plasmon lies under 5 eV.", "At 633 nm, by axis, ε is −4.0 + 24i along a, −1.6 + 16i along b and 2.9 + 16i along c. Depending on the polarisation, it reflects 60% along a, 52% along b and 48% along c, a contrast of 12 points.", "The absorption of a small sphere of it in water has no strong, clear peak between 0.5 and 5 eV, but rises to 71 μm² per μm³ by 5 eV. The sphere's plasmon needs ε₁ near −3.5 and a small ε₂.", "From 1.37 eV to 3.22 eV, ε₁ is negative for one polarisation and positive for another, and that is the widest of several such stretches. But to count as hyperbolic it has to be larger in size than ε₂ in both, and no such range is 0.05 eV wide. Within that stretch it comes nearest at 2.60 eV, where ε is −5.1 + 13i along a, −0.61 + 15i along b and 5.1 + 15i along c."]}, "run_times": {"this_property": ["r²SCAN single point with independent-particle optics (10 atoms, 240 k-points, 120-point k-mesh for the optics, 174 bands, k·p interpolation between the k-points): 2.7 min on 4 vCPUs (AMD EPYC)."]}}